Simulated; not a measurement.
{"formula": "Li4Co3Sn3Sb2O16", "space_group": "Cm", "property": "Mössbauer parameters", "of": {"nucleus": "121Sb"}, "method": {"name": "r²SCAN", "program": "dft", "known_error": "In our tests its isomer shifts missed 16 measured ones by 0.5 mm/s on average, and its quadrupole couplings missed 83 measured ones of various elements, three of them Sb's, by 10% in the median."}, "notes": ["The parameters are for atoms at rest. Velocities are for the γ ray of 37.13 keV. They are calculated without the U, on the structure and in the magnetic order that r²SCAN+U gave. The coupling is eQVzz, for the ground level's tabulated quadrupole moment Q of −543 mb (Stone, IAEA, INDC(NDS)-0833, 2021). A site's number counts its element's sites in the structure's order.", "The hyperfine field rests on the calculated magnetic order, leaves out its orbital and dipolar parts, and isn't given as a value. At Sb in Pd₂MnSb it was 15% too large (Phys. Rev. C 13, OSTI 7362589).", "The isomer shift is against InSb, from the density at the nucleus by a straight line that is fitted to the measured shifts of 16 sites. In our tests that line put InSb itself at +0.47 mm/s, and not at zero. How well it ranks similar crystals hasn't been tested.", "Spin–orbit coupling is left out, which can move the gradients at and beside Sn and Sb. In our tests it moved some heavy elements' by next to nothing, and Bi's in Bi₂Se₃ by over half.", "The gradients are those of the magnetic state, whose order, uneven filling of the orbitals or slight distortion can give a site a gradient or an asymmetry that the structure's symmetry forbids.", "The remaining notes are on the crystal's structure and ground state.", "In our tests on oxides, the gap in r²SCAN with a U missed measured ones by 0.5 eV on average, and was about as often too wide as too narrow.", "r²SCAN+U can choose the wrong magnetic order, or give one to a crystal that really has none."], "caution": "The crystal's structure or ground state is in some doubt; see the notes after the results.", "structure": {"cell": {"a": 10.64, "b": 6.082, "c": 9.657, "beta": 90.89}, "sites": [["Li", "2a", 0, 0, 0], ["Li", "2a", 0.0852, 0, 0.542], ["Li", "2a", 0.3378, 0, 0.6007], ["Li", "2a", 0.6632, 0, 0.0857], ["Co", "2a", 0.1619, 0, 0.2764], ["Co", "4b", 0.0747, 0.2593, 0.7868], ["Sn", "2a", 0.8222, 0, 0.7794], ["Sn", "4b", 0.4058, 0.2483, 0.2884], ["Sb", "2a", 0.3194, 0, 0.0043], ["Sb", "2a", 0.6517, 0, 0.5126], ["O", "2a", 0.1584, 0, 0.9083], ["O", "2a", 0.3277, 0, 0.3968], ["O", "2a", 0.4725, 0, 0.1532], ["O", "2a", 0.512, 0, 0.6424], ["O", "2a", 0.6654, 0, 0.8885], ["O", "2a", 0.8119, 0, 0.3919], ["O", "2a", 0.9877, 0, 0.1889], ["O", "2a", 0.9894, 0, 0.6944], ["O", "4b", 0.0753, 0.2511, 0.4009], ["O", "4b", 0.2342, 0.276, 0.6368], ["O", "4b", 0.2558, 0.2224, 0.1485], ["O", "4b", 0.4036, 0.2455, 0.9065]], "relaxed_in": "r²SCAN+U (U = 2.3 eV on Co)", "starting_structure": "a calculated one from the Alexandria database"}, "values": {"sites": {"Sb1": {"isomer_shift_mm_per_s": 7.03, "quadrupole_coupling_mm_per_s": -0.81, "Vzz_1e21_V_per_m2": 1.84, "asymmetry": 0.39, "Vzz_axis": "at 75° to its shortest bond (to O)", "contact_hyperfine_field_T": null}, "Sb2": {"isomer_shift_mm_per_s": 7.18, "quadrupole_coupling_mm_per_s": 0.43, "Vzz_1e21_V_per_m2": -0.97, "asymmetry": 0.56, "Vzz_axis": "at 74° to its shortest bond (to O)", "contact_hyperfine_field_T": null}}, "mean_isomer_shift_mm_per_s": 7.1}, "ground_state": {"method": "r²SCAN+U", "program": "dft", "energy_above_hull_meV_per_atom": 31, "magnetic_order": "antiferromagnetic"}, "notes_on_the_results": {"notes": ["At Sb1 the calculation gives a contact hyperfine field of size 2.8 T.", "At Sb2 the calculation gives a contact hyperfine field of size 4.4 T.", "By Löwdin's projections, Sb1's valence shell holds 1.04 s and 1.77 p electrons, of which the p orbital along the axis of Vzz holds 0.60 electrons, and the two across it 0.59 each on average; Sb2's valence shell holds 1.03 s and 1.78 p electrons, of which the p orbital along the axis of Vzz holds 0.59 electrons, and the two across it 0.59 each on average. These counts move charge from anions to cations, so they compare only between sites with like neighbours, and to about 0.03 electron. In our tests an imbalance of under 0.2 electron followed the gradient poorly. In a few test crystals an s electron was worth about −19 mm/s of shift, and a p electron +1.", "The remaining notes are on the crystal's structure and ground state.", "The electrons with a U may settle in several states, and this is the lowest that a search found in this cell."]}, "run_times": {"this_property": ["r²SCAN single point, 3 runs (56 atoms, spin-polarised): from 3.3 min (18 k-points) to 12 min (60 k-points) on 16 vCPUs (Intel Xeon), summing to 23 min.", "r²SCAN single point with electric field gradients (56 atoms, 60 k-points, spin-polarised): 12 min on 16 vCPUs (Intel Xeon).", "Together these used 9.3 vCPU-hours."]}}